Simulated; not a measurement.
{"formula": "KZnCrCl6", "space_group": "P-31c", "property": "orbital make-up of the electronic states", "method": {"name": "r²SCAN+U+rVV10 (U = 1 eV on Cr), with Löwdin's projections of the states", "program": "our DFT code", "known_error": "In our tests on eleven compounds of Cr to Ni, VASP's U, which acts on other orbitals than our DFT code's, gave the d states 1 to 9 points more of the valence edge, in one made the lowest empty state another band's, and moved the d states' centre up by up to 0.4 eV and the anion's p down by up to 0.6 in the five where those were compared, while another choice of orbitals often changes a share by 10 to 60% of itself."}, "notes": ["Our DFT code projects the states on free atoms' orbitals, made orthogonal by Löwdin's method, and our own script averages over energy, so counts and shares are approximate.", "A shell's centre is the mean energy of the middle 80% of its filled states, over all its element's atoms, and its marks are the means around their 10% and 90% points. Its count includes its share of the bonds, so a formally empty shell has one too.", "In our tests against measurement (in arXiv:1505.05245 and arXiv:2007.11150), r²SCAN put the d states of Zn and Cd 1.6 to 3.2 eV too high.", "Energies are from the valence-band top, and states are counted down to −17 eV. A shell may have gaps between its marks, so its centre is a mean and needn't be a level. Weight in a distant band can pull a mark far out, and the centre too.", "The U lowers the filled states of the shell that it acts on and raises the empty ones, so these figures depend on its size.", "The shares of the highest filled and the lowest empty state are means over any states that are degenerate with them. Those within 0.3 eV can differ, since a flatter band nearby can outweigh that state.", "The rest of the states lies in shells that aren't named, such as most elements' outer s, or in no orbital, as between the atoms. Most metals' empty p shells aren't projected on, so their neighbours' counts and shares take in part of that weight.", "The remaining notes are on the crystal's structure and ground state.", "In our tests on five chlorides and bromides, the gap in r²SCAN with a U was up to 1.5 eV too narrow.", "r²SCAN+U+rVV10 can choose the wrong magnetic order, or give one to a crystal that really has none."], "caution": "The crystal's structure or ground state is in some doubt; see the notes after the results.", "values": {"filled_shells": {"K 3p": {"electrons_per_atom": 6.0, "centre_eV": -11.35, "lower_mark_eV": -11.4, "upper_mark_eV": -11.3}, "Zn 3d": {"electrons_per_atom": 10.0, "centre_eV": -4.9, "lower_mark_eV": -5.1, "upper_mark_eV": -3.8}, "Cr 3d": {"electrons_per_atom": 4.4, "centre_eV": -1.89, "lower_mark_eV": -4.7, "upper_mark_eV": -0.2}, "Cl 3p": {"electrons_per_atom": 5.6, "centre_eV": -1.7, "lower_mark_eV": -3.6, "upper_mark_eV": -0.3}}, "shares_within_0.3_eV_of_the_valence_band_top_percent": {"Cl 3p": 80, "Cr 3d": 16, "Zn 3d": 3, "the rest": 1}, "shares_within_0.3_eV_of_the_conduction_band_bottom_percent": {"Cr 3d": 61, "Cl 3p": 33, "the rest": 6}, "shares_of_the_highest_filled_state_percent": {"Cl 3p": 68, "Cr 3d": 31, "the rest": 1}, "shares_of_the_lowest_empty_state_percent": {"Cr 3d": 63, "Cl 3p": 31, "the rest": 6}, "other_spins_edge_below_the_valence_band_top_eV": 0.19, "other_spins_edge_above_the_conduction_band_bottom_eV": 1.09, "top_and_bottom_have_opposite_spins": false}, "structure": {"cell": {"a": 6.223, "c": 13.672}, "sites": [["K", "2b", 0, 0, 0], ["Zn", "2c", "1/3", "2/3", 0.25], ["Cr", "2d", "2/3", "1/3", 0.25], ["Cl", "12i", 0.011, 0.3719, 0.6505]], "relaxed_in": "r²SCAN+U+rVV10 (U = 1 eV on Cr)", "starting_structure": "a calculated one from the Alexandria database"}, "ground_state": {"method": "r²SCAN+U+rVV10", "program": "our DFT code", "energy_above_hull_meV_per_atom": 20, "magnetic_order": "ferromagnetic", "kind_of_order_is_decided_in_this_method": false}, "notes_on_the_results": {"notes": ["The highest energy at which K 3p holds most of the states is −11.29 eV, and the next band begins 6.15 eV above that.", "The remaining notes are on the crystal's structure and ground state.", "The magnetic order is undecided, since the lowest states are too close to rank with confidence.", "The gap depends on the order: in r²SCAN+U+rVV10 and on the same k-points, another state, with opposed spins and no net moment, has a gap that is 0.06 eV wider."]}, "run_times": {"this_property": ["Our DFT code, r²SCAN+U+rVV10 single point with density of states (18 atoms, 75 k-points, 484-point k-mesh for the density of states, spin-polarised): 68 s on 16 vCPUs (Intel Xeon)."]}}